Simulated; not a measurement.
{"formula": "Sc4HfCu5", "space_group": "P4/mmm", "property": "magnetic ground state among collinear orders", "method": {"name": "r²SCAN", "program": "dft", "known_error": "On metals with no moment on V to Ni or in an f shell in our tests, it told rightly whether a magnet has a net moment or is an antiferromagnet in 4 of 7, gave moments to 7 of 18 that have no magnetic order, and made weak magnets' moments several times too large. Its competing phases and elements may have used any of our builds. Put on one zero, their energies agreed within 0.13 meV per atom in nine of ten, but about one magnetic run in fifty ended in another state."}, "notes": ["The moments are spins alone, and a site's is that within a sphere whose radius is about 0.4 of its atom's shortest bond.", "A label such as Cu2 counts that element's sites, in the structure's order.", "The values with spin–orbit coupling rest on a further run, with no atom moved and the spins started along c. All the others leave it out.", "The polarisation is averaged over about 0.1 eV."], "caution": "Some of these results are doubtful; see the notes after them.", "structure": {"cell": {"a": 3.229, "c": 16.233}, "sites": [["Sc", "2g", 0, 0, 0.2007], ["Sc", "2g", 0, 0, 0.4001], ["Hf", "1a", 0, 0, 0], ["Cu", "1d", 0.5, 0.5, 0.5], ["Cu", "2h", 0.5, 0.5, 0.0966], ["Cu", "2h", 0.5, 0.5, 0.3008]], "relaxed_in": "r²SCAN", "starting_structure": "a calculated one from the Alexandria database"}, "values": {"magnetic_order": "ferromagnetic", "kind_of_order_is_decided_in_this_method": false, "net_moment_μB_per_formula_unit": 0.34, "magnetisation_T": 0.024, "site_moments_μB": {"Hf": 0.16, "Cu2": 0.03}, "spin_polarisation_at_fermi_level_percent": 7, "with_spin_orbit": {"net_spin_moment_μB_per_formula_unit": 0.34}, "without_it_on_the_same_k_points": {"net_spin_moment_μB_per_formula_unit": 0.35}, "list_of_orders": [{"order": "spins opposed in all of the Hf–Hf pairs at 16.29 Å", "energy_meV_per_magnetic_atom": -0.6}, {"order": "parallel spins", "energy_meV_per_magnetic_atom": 0}, {"order": "no moments", "energy_meV_per_magnetic_atom": 15.5}]}, "ground_state": {"method": "r²SCAN", "program": "dft", "energy_above_hull_meV_per_atom": 18}, "notes_on_the_results": {"notes": ["By their coarse meshes of k-points, the list's energies can be several meV off.", "The magnetic order is undecided, since the lowest states are too close to rank with confidence. One of them has opposed spins and no net moment, and the values are for another. DFT often gives a metal weak moments that the real one lacks, so this one's may not be real.", "No state is clearly lower than this one, of those found from seven collinear starts. The list's distances and energies, per Hf, are from rougher runs with fewer k-points, on the structure relaxed from parallel spins. With the two compared states relaxed and with the full k-points, the best other state lies 0.2 meV per Hf lower. That is so slight that parallel spins are shown by convention."]}}